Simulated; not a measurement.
{"formula": "AgSbSBr2", "space_group": "Cmcm", "property": "band gap", "method": {"name": "HSE06, without phonons or spin–orbit coupling, but for the values that name the coupling", "program": "dft", "known_error": "In our tests on 80 compounds of Cu or Ag, HSE06 missed the measured gap by 0.35 eV on average, and was usually too narrow."}, "notes": ["The change that spin–orbit coupling makes to the gap is from HSE06 made self-consistent with it.", "Coordinates of k are in the reciprocal axes of the conventional cell."], "values": {"band_gap_eV": 1.13, "gap_type": "direct", "valence_top_at": "zone-boundary point k = (0, 1, 0)", "conduction_bottom_at": "zone-boundary point k = (0, 1, 0)", "least_direct_gap_eV": 1.13, "band_gap_with_spin_orbit_eV": 1.08, "least_direct_gap_with_spin_orbit_eV": 1.08}, "structure": {"cell": {"a": 3.921, "b": 14.362, "c": 9.064}, "sites": [["Ag", "4a", 0, 0, 0], ["Sb", "4c", 0, 0.3072, 0.25], ["S", "4c", 0, 0.9232, 0.25], ["Br", "8f", 0, 0.35, 0.5586]], "relaxed_in": "r²SCAN+rVV10", "starting_structure": "a calculated one, made by putting other elements into a structure from the Materials Project or the Crystallography Open Database and relaxing it with the learned potential PET-OMat"}, "ground_state": {"method": "r²SCAN+rVV10", "program": "dft", "energy_above_hull_meV_per_atom": 28, "band_gap_eV": 0.53, "band_gap_with_spin_orbit_eV": 0.48, "magnetic_order": "none"}, "run_times": {"this_property": ["HSE06 single point with band energies (10 atoms, 81 k-points, bands at 4 k-points): 37 s on 16 vCPUs (AMD EPYC).", "HSE06 single point (10 atoms, 20 k-points): 14 s on 16 vCPUs (Intel Xeon).", "HSE06+SOC single point (10 atoms, 20 k-points): 2.8 min on 16 vCPUs (AMD EPYC).", "Together these used 58 vCPU-minutes."]}}